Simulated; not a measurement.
{"formula": "Sc3AgC", "space_group": "I4/mcm", "property": "orbital make-up of the electronic states", "method": {"name": "r²SCAN, with Löwdin's projections of the states", "program": "our DFT code", "known_error": "In our tests on 61 crystals, our DFT code and VASP agreed within 0.05 eV on a centre and 1 point on a share nine times in ten, but another choice of orbitals often changes a share by 10 to 60% of itself, and typically moves a centre by 0.1 eV, or by 0.3 for an early metal's d and 0.7 for a metal's p."}, "notes": ["Our DFT code projects the states on free atoms' orbitals, made orthogonal by Löwdin's method, and our own script averages over energy, so counts and shares are approximate.", "A shell's centre is the mean energy of the middle 80% of its filled states, over all its element's atoms, and its marks are the means around their 10% and 90% points. Its count includes its share of the bonds, so a formally empty shell has one too.", "Energies are from the Fermi level, and states are counted down to −12 eV, or −17 for Sc 3d and C 2p. A shell may have gaps between its marks, so its centre is a mean and needn't be a level. Weight in a distant band can pull a mark far out, and the centre too.", "Densities of states are of both spins, and are converged to about 5%, except beside narrow peaks and in dips. Those at the Fermi level are averaged over about 0.1 eV, so beside a steep edge they take in its tail.", "The rest of the states lies in shells that aren't named, such as most elements' outer s, or in no orbital, as between the atoms. Most metals' empty p shells aren't projected on, so their neighbours' counts and shares take in part of that weight.", "The d shell of Sc is wide enough to take in part of the neighbours' states, so its weight in the filled states and at the Fermi level can be too high."], "caution": "The crystal's structure or ground state is in some doubt; see the notes after the results.", "values": {"filled_shells": {"Sc 3d": {"electrons_per_atom": 1.8, "centre_eV": -1.74, "lower_mark_eV": null, "upper_mark_eV": -0.1}, "Ag 4d": {"electrons_per_atom": 9.7, "centre_eV": -5.0, "lower_mark_eV": -5.2, "upper_mark_eV": -4.7}, "C 2p": {"electrons_per_atom": 3.6, "centre_eV": -2.35, "lower_mark_eV": -3.8, "upper_mark_eV": -1.3}}, "states_at_the_fermi_level_per_eV_per_atom": 0.96, "mean_states_per_eV_per_atom_in_ranges_from_the_fermi_level": {"−1.5 to 0 eV": 0.57, "−0.3 to 0 eV": 0.97, "0 to 0.3 eV": 0.8, "0 to 1.5 eV": 0.66}, "shares_at_the_fermi_level_percent": {"Sc 3d": 75, "C 2p": 3, "Ag 4d": 1, "the rest": 21}, "states_at_the_fermi_level_per_eV_per_atom_of_its_element": {"Sc 3d": 1.21, "Ag 4d": 0.059, "C 2p": 0.13}}, "structure": {"cell": {"a": 6.328, "c": 9.102}, "sites": [["Sc", "4a", 0, 0, 0.25], ["Sc", "8h", 0.2025, 0.7025, 0], ["Ag", "4b", 0, 0.5, 0.25], ["C", "4c", 0, 0, 0]], "relaxed_in": "r²SCAN", "starting_structure": "a calculated one from the Open Quantum Materials Database"}, "ground_state": {"method": "r²SCAN", "program": "our DFT code", "energy_above_hull_meV_per_atom": 0, "magnetic_order": "ferromagnetic", "kind_of_order_is_decided_in_this_method": false}, "notes_on_the_results": {"notes": ["Part of Sc 3d lies far down, among the s bands, which pull its lower mark down to −5.7 eV, so that isn't given as a value.", "Within 1.5 eV of the Fermi level the density of states, per eV and atom and averaged over about 0.1 eV, is highest (1.12) at +1.40 eV. Within 1.5 eV of the Fermi level it is lowest (0.23) at −1.20 eV.", "The remaining notes are on the crystal's structure and ground state.", "The crystal's relaxation began in space group C2/c with 10 atoms in the primitive cell, and ended within 0.03 Å of the higher symmetry of space group I4/mcm.", "The magnetic order is undecided, since a rougher run with opposed spins, which are slight within the atomic spheres, ended near or below parallel spins and wasn't followed up. DFT often gives a metal weak moments that the real one lacks, so this one's may not be real."]}, "run_times": {"this_property": ["Our DFT code, r²SCAN single point with density of states (10 atoms, 8×8×8 k-mesh, 15×15×15 k-mesh for the density of states, spin-polarised): 53 s on 16 vCPUs (AMD EPYC)."]}}